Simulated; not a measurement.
{"formula": "Y5Se4S", "space_group": "I4/mmm", "property": "optical response and colour of a metal", "method": {"name": "r²SCAN", "program": "dft", "known_error": "In our tests on 21 metals, its reflectance near 633 nm missed the measured one by 4 percentage points in the median, but by 19 to 28 in copper, TiN and AuAl₂, and in an earlier test by 38 in VN."}, "notes": ["The spectrum is that of independent particles, without local fields or spin–orbit coupling. The free electrons' damping isn't calculated, but taken as 0.1 eV. The transitions between bands are smeared by 0.1 eV, and their lifetimes, which would smooth peaks and dips, are left out.", "A reflectance is a flat surface's at normal incidence, and the colour is that of its mirror reflection in daylight. They and ε are means over polarisations. The film is free-standing and has that mean ε, and the sunlight is AM1.5G. The sphere is far smaller than the wavelength, and a value for a range is a mean over photon energy. The dip is the lowest clear local minimum from 390 to 750 nm, and its place is only rough.", "The lowest plasmon is taken as the first energy at which ε₁ rises through zero with an ε₂ under 2, or under 5 if that zero is sharp. The strongest peak of energy loss can lie far higher."], "structure": {"cell": {"a": 4.027, "c": 28.811}, "sites": [["Y", "2a", 0, 0, 0], ["Y", "4e", 0, 0, 0.2045], ["Y", "4e", 0, 0, 0.4066], ["Se", "4e", 0, 0, 0.1012], ["Se", "4e", 0, 0, 0.3044], ["S", "2b", 0, 0, 0.5]], "relaxed_in": "r²SCAN", "starting_structure": "a calculated one from the Alexandria database"}, "values": {"unscreened_plasma_energy_of_free_electrons_eV": 5.11, "least_unscreened_plasma_energy_over_polarisations_eV": 3.39, "polarisation_of_plasmon_and_onset": "across c", "lowest_plasmon_eV": 2.79, "interband_onset_eV": null, "width_of_clear_window_above_plasmon_eV": 0.0, "reflectance_percent": {"450 nm": 25, "550 nm": 61, "633 nm": 74, "650 nm": 75}, "permittivity_at_633_nm": {"ε1": -6.1, "ε2": 3.3}, "dip_in_reflectance": {"wavelength_nm": 400, "reflectance_percent": 6}, "interband_ε2": {"0.5 eV": 27, "0.75 eV": 16, "1 eV": 22, "1.25 eV": 10, "1.5 eV": 5.2, "2 eV": 2.8, "3 eV": 1.2, "5 eV": 5.5}, "plasmonic_quality_−ε1/ε2_at_633_nm": 1.8, "colour_CIELAB": {"L*": 82, "a*": -1, "b*": 40, "C*": 40}, "sunlight_absorbed_by_an_opaque_piece_percent": 32, "daylight_through_a_10_nm_film_percent": 72, "width_of_hyperbolic_range_eV": 0.0, "absorption_of_a_small_sphere_in_water_um2_per_um3": {"400 to 700 nm": 53, "700 to 1350 nm": 4.6}, "mean_interband_ε2_from_800_to_2500_nm": 15}, "ground_state": {"method": "r²SCAN", "program": "dft", "energy_above_hull_meV_per_atom": 19, "magnetic_order": "none"}, "notes_on_the_results": {"notes": ["The free electrons' plasma energy is 5.11 eV (5.8 across c and 3.4 along c). The plasmon is given for light polarised across c, where the crystal conducts best. With the transitions between bands, the lowest plasmon lies at 2.79 eV, where that polarisation's ε₁ rises through zero and ε₂, with the free electrons' part, is 1.4. By axis, the lowest plasmons are: 2.79 eV across c and 2.95 eV (a zero at 0.67 eV is too damped) along c.", "Up to 8 eV, the mean ε₂ of the transitions between bands has local peaks of 23 at 1.0 eV and 8.3 at 6.3 eV. For light polarised across c, the ε₂ of the transitions between bands is already over 1 at 0.3 eV, the lowest energy that is looked at, so no onset is given. It is over 1 at the plasmon, so no clear window, in which it would stay under 1, opens there.", "At 633 nm, by axis, ε is −5.9 + 2.2i across c and −6.4 + 5.6i along c. Depending on the polarisation, it reflects 79% across c and 64% along c, a contrast of 14 points by the unrounded values.", "Between 0.5 and 5 eV, a small sphere of it in water absorbs with its most prominent peak at 2.21 eV, where its cross-section for each volume is 108 μm² per μm³ and ε is −3.3 + 1.7i for the polarisation that absorbs most. The sphere's plasmon needs ε₁ near −3.5 and a small ε₂.", "From 0.68 eV to 0.96 eV, ε₁ is negative for one polarisation and positive for another, and that is the widest of several such stretches. But to count as hyperbolic it has to be larger in size than ε₂ in both, and no such range is 0.05 eV wide. Within that stretch it comes nearest at 0.76 eV, where ε is −67 + 20i across c and 18 + 26i along c."]}, "run_times": {"this_property": ["r²SCAN single point with independent-particle optics (10 atoms, 256 k-points, 91 empty bands, k·p interpolation between the k-points): 27 min on 4 vCPUs (AMD EPYC)."]}}